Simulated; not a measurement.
{"formula": "Nd2Ti2O7", "space_group": "P2_1", "property": "the electronic and static permittivities, Born charges and optical vibrations at Γ", "method": {"name": "the dielectric response, starting from the crystal as relaxed in revPBE+D3", "program": "our DFT code", "run_in": "revPBE+D3", "as_run": ["Our DFT code calculated the response to a field and the vibrations at Γ by perturbation theory in revPBE+D3, for the relaxed crystal."], "by_quantity": ["birefringence: revPBE+D3, of the electrons alone, at long wavelengths; in size", "refractive index: revPBE+D3, of the electrons alone, at long wavelengths"], "in_general": "Perturbation theory gives the electronic permittivity and, except in most magnets, the Born charges. Where it can't take the ground state's functional, another stands in. Harmonic vibrations give the ions' part. Against measurements, r²SCAN's electronic permittivity was typically 5% off (HSE06's 2%), at worst 31% high or 66% low, and the top frequency 3%. Across 120 crystals, r²SCAN's static permittivity was typically 4% off below 20, and 21% above. Our DFT code gives the electrons' response and force constants. A repeat uses VASP. Our own scripts take slopes where runs give only forces or Berry phases, impose symmetry and sum rules, find the modes, and apply Gonze and Lee's formulas.", "caveats": ["Our PAW files hold the 4f electrons of Nd in the core, as those of a trivalent ion, so its 4f moments and levels are left out unless a method treats that shell by name."]}, "notes": ["Our DFT code calculated the response to a field and the vibrations at Γ by perturbation theory in revPBE+D3, for the relaxed crystal."], "values": {"electronic_permittivity": 5.48, "static_permittivity": 38.7, "refractive_index": 2.342, "birefringence": 0.118, "lowest_optical_vibration_at_Γ_in_cm⁻¹": 60, "highest_vibration_at_Γ_without_the_longitudinal_shift_in_cm⁻¹": 800, "highest_vibration_at_Γ_with_the_longitudinal_shift_in_cm⁻¹": 831}, "structure": {"cell": {"a": 7.671, "b": 5.49, "c": 13.115, "beta": 98.51}, "sites": [["Nd", "2a", 0.1449, 0, 0.0717], ["Nd", "2a", 0.2297, 0.6006, 0.4119], ["Nd", "2a", 0.2818, 0.1126, 0.6222], ["Nd", "2a", 0.3511, 0.572, 0.8825], ["Ti", "2a", 0.0316, 0.5958, 0.6206], ["Ti", "2a", 0.0723, 0.0701, 0.8208], ["Ti", "2a", 0.4143, 0.5621, 0.1737], ["Ti", "2a", 0.4714, 0.0976, 0.3768], ["O", "2a", 0.021, 0.9153, 0.6828], ["O", "2a", 0.0446, 0.3372, 0.5203], ["O", "2a", 0.0765, 0.8012, 0.9059], ["O", "2a", 0.1186, 0.4035, 0.7293], ["O", "2a", 0.132, 0.2873, 0.9294], ["O", "2a", 0.1741, 0.6659, 0.1949], ["O", "2a", 0.2222, 0.0423, 0.3886], ["O", "2a", 0.273, 0.6899, 0.5925], ["O", "2a", 0.3274, 0.0024, 0.8065], ["O", "2a", 0.3715, 0.2782, 0.1119], ["O", "2a", 0.4101, 0.7704, 0.0572], ["O", "2a", 0.4311, 0.4189, 0.3188], ["O", "2a", 0.4662, 0.3383, 0.522], ["O", "2a", 0.4962, 0.4066, 0.7321]], "relaxed_in": "revPBE+D3", "starting_structure": "a measured one from the Crystallography Open Database"}, "notes_on_the_results": {"notes": ["Electronic permittivity ε∞, with the ions held: 5.62 along b, and from 5.14 to 5.69 in the plane of a and c, with a mean of 5.48. Well below the gap and above the vibrations, the mean gives a refractive index of 2.342, and the birefringence is 0.118.", "Born charges in e, as means over directions, with their range over an element's sites: Nd +3.92 to +4.38, Ti +5.42 to +5.58, O −3.00 to −2.54.", "Static permittivity, with the ions free and the cell held: 34.7 along b, and from 25.8 to 55.5 in the plane of a and c, with a mean of 38.7. Of the 33.2 that the ions add to the mean, 4.41 comes from the vibration at 206 cm⁻¹ (kinetic energy 53% O, 33% Ti and 14% Nd). The lowest vibration that adds 0.1 or more is at 60 cm⁻¹ (74% Nd, 14% O and 12% Ti), and adds 1.46. The polar vibrations' mean frequency, weighted by what each adds and taken over inverse squares, is 140 cm⁻¹.", "Optical vibrations at Γ, without the longitudinal shift, run from 60 to 800 cm⁻¹, and number 129. The lowest one's kinetic energy is 74% Nd, 14% O and 12% Ti, and the highest one's 86% O and 14% Ti. With the field that a long polar wave brings, the highest frequency in any direction is 831 cm⁻¹."]}, "run_times": {"this_calculation": ["Our DFT code, revPBE+D3 DFPT Γ-point phonons, permittivity and Born charges with their ground state (44 atoms, 32 k-points, 128-point k-mesh for the field's response in a reduced basis): 88 min on 16 vCPUs (AMD EPYC)."]}}